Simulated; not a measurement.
{"material": "amorphous As₂₆Ge₁₄S₆₀", "nominal_atomic_percent": {"As": 26.0, "Ge": 14.0, "S": 60.0}, "how_its_cells_were_made": "A learned potential (a NEP) cooled 6 melts of about 100 atoms (starting temperature 1200 K) at 0.7 K/ps, under 0.3 GPa, and another, PET-MAD, annealed them. VASP, in r²SCAN+rVV10 without spin, then relaxed each glass's atoms and volume at 0 K. The melts were cooled under a load, which was chosen to bring six trial glasses near their measured densities. So fast a quench leaves more disorder than a real glass has, and the composition may really crystallise or unmix.", "cell": "Number 2 of 6. One cell's values scatter about the glass's.", "atoms_in_the_cell": {"As": 26, "Ge": 14, "S": 60}, "structure": {"method": "A learned potential's quench, last relaxed in r²SCAN+rVV10 by our DFT code.", "cubic_cell_side_angstrom": 13.918, "positions_angstrom": {"As": [[13.18, 9.82, 10.2], [10.31, 1.12, 8.56], [10.66, 11.71, 4.23], [3.53, 11.6, 6.38], [2.45, 7.2, 2.58], [0.26, 11.22, 5.31], [11.58, 4.79, 13.37], [10.73, 3.01, 6.89], [3.68, 10.8, 3.97], [12.02, 7.75, 12.26], [0.13, 6.28, 7.12], [13.54, 1.16, 1.7], [3.29, 12.14, 12.75], [0.13, 4.72, 1.97], [5.99, 1.06, 5.64], [10.31, 2.64, 1.46], [12.78, 9.1, 5.12], [3.27, 7.87, 7.56], [2.2, 3.48, 2.75], [9.28, 11.92, 1.1], [3.83, 0.59, 4.41], [9.09, 6.96, 2.02], [2.26, 0.2, 0.07], [4.91, 7.06, 11.56], [4.4, 3.13, 11.91], [12.14, 0.95, 10.29]], "Ge": [[2.66, 5.23, 9.46], [10.58, 3.99, 10.19], [7.69, 3.65, 3.16], [13.63, 2.62, 4.77], [6.77, 2.24, 0.24], [6.51, 8.93, 6.78], [7.89, 12.18, 6.64], [7.14, 12.75, 12.59], [3.17, 8.66, 13.45], [1.56, 13.87, 10.44], [3.94, 2.11, 8.69], [7.45, 10.64, 9.8], [7.95, 6.61, 4.85], [10.09, 11.08, 11.86]], "S": [[1.67, 11.78, 11.2], [9.13, 2.29, 10.05], [9.35, 2.18, 3.45], [10.67, 10.47, 13.91], [9.2, 10.57, 2.91], [11.72, 11.58, 10.46], [8.13, 4.95, 1.4], [12.96, 2.58, 6.88], [12.63, 3.17, 10.59], [4.43, 6.03, 8.44], [10.02, 6.45, 4.01], [3.23, 5.23, 11.73], [1.49, 10.49, 3.55], [2.68, 10.64, 0.4], [0.89, 6.57, 9.3], [8.06, 7.37, 6.96], [5.5, 3.09, 9.97], [3.55, 0.03, 9.37], [11.81, 8.04, 10.0], [5.73, 0.58, 13.04], [5.84, 9.45, 8.83], [1.99, 3.21, 8.9], [3.27, 8.57, 11.21], [9.92, 5.39, 11.79], [6.98, 10.61, 5.38], [12.46, 3.89, 3.33], [8.62, 9.48, 11.27], [10.57, 4.89, 8.13], [1.66, 7.32, 0.42], [9.38, 13.23, 5.37], [8.99, 11.39, 8.39], [6.02, 12.02, 10.81], [13.27, 5.85, 12.31], [8.87, 1.76, 13.8], [11.42, 0.65, 1.16], [2.03, 6.8, 6.02], [0.39, 13.13, 0.86], [1.64, 10.55, 6.99], [4.29, 12.77, 3.04], [2.51, 13.58, 5.93], [13.88, 0.26, 8.95], [1.41, 1.32, 12.19], [4.68, 8.14, 5.79], [12.94, 8.31, 7.22], [13.72, 9.29, 12.33], [7.15, 4.5, 5.12], [11.37, 6.35, 1.02], [6.4, 13.64, 7.42], [1.74, 3.46, 4.98], [5.19, 7.69, 13.7], [0.44, 6.54, 3.27], [6.01, 2.36, 2.34], [7.16, 11.35, 0.41], [9.22, 13.16, 11.92], [4.91, 2.69, 6.76], [6.05, 4.1, 13.08], [10.81, 10.08, 5.77], [3.59, 5.2, 2.58], [13.62, 0.56, 3.9], [6.91, 7.7, 3.32]]}}, "density": {"method": "The volume that VASP's r²SCAN+rVV10 gave after the learned potential's quench.", "known_error": "It was about 4% under the measured density in 32 chalcogenide glasses and films.", "g_per_cm3": 3.01}, "thermal_conductivity": {"method": "Calculated by the harmonic theory of Allen and Feldman, in r²SCAN+rVV10 without spin, by our plane-wave PAW DFT code. That relaxed the cell's atoms again at its volume, to 0.003 eV/Å, and found its force constants by perturbation theory, at 300 eV and Γ. They were interpolated to 4×4×4 wavevectors, with the long-ranged forces of the Born charges. A mode's diffusivity sums its couplings to the others by the heat flux, and we gave that sum's delta function a Gaussian's standard deviation of 0.59 meV, which is four spacings of the lower half of the modes. The modes have Bose–Einstein statistics, and the structure is frozen at every temperature. Anharmonicity, the long free paths of sound waves, any electrons' heat and a film's interfaces are left out.", "known_error": "It usually reads low, and it failed its check on changes. For about 35 chalcogenide glasses and films at room temperature, it gave a median of about 0.75 of the measured value, and 0.6 to 1.15 for eight in ten. Most bulk selenides read about 0.7, as did Ge₂Sb₂Te₅, the best-measured film, while one laboratory's films and two Te-rich glasses mostly read high. It followed the changes among bulk Ge–Ga–Se glasses, but among like tellurides it did worse than assuming none. Other temperatures are unchecked, and many such glasses soften or crystallise below 600 K.", "at_300_k_w_per_m_k": 0.207, "along_x_y_and_z_at_300_k_w_per_m_k": [0.175, 0.207, 0.239], "by_temperature_w_per_m_k": {"100 K": 0.164, "150 K": 0.185, "200 K": 0.196, "250 K": 0.203, "300 K": 0.207, "400 K": 0.212, "500 K": 0.214, "600 K": 0.215}}, "dielectric_response": {"method": "Perturbation theory in r²SCAN+rVV10 by our DFT code, on one shifted k-point, with the ions' part from the harmonic modes at Γ. One soft mode can dominate that part in a cell.", "known_error": "These weren't checked against measurements, and defect levels in a quenched cell's gap can inflate them. In 99 chalcogenide cells the electronic constant was a median 6% above that of a method in VASP, and the static one 9%.", "electronic_dielectric_constant": 5.57, "static_dielectric_constant": 10.9, "mean_born_charges_e": {"As": 1.57, "Ge": 2.74, "S": -1.32}}, "run_times": ["r²SCAN+rVV10 relaxation, perturbation theory with a field and Allen–Feldman sums in our DFT code (100 atoms): 755 s on 16 vCPUs (AMD EPYC)."]}